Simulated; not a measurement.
{"formula": "ErCu(TeO3)2Cl", "space_group": "P2_1/c", "property": "refractive index and optical absorption", "method": {"name": "r²SCAN by independent particles, moved to HSE06's gap, without excitons, local fields, phonons or spin–orbit coupling", "program": "our DFT code", "known_error": "We have no test on magnets or with 4f electrons held in the core, and in our tests on 54 other crystals with direct gaps over 1.2 eV, it missed the refractive index measured below the gap by 3% on average."}, "notes": ["Spin–orbit coupling, which is left out, may change the gap and this spectrum.", "Spin–orbit coupling, which is left out, may lower the onsets.", "The onsets share the error of HSE06's gap. In our tests on nine magnetic oxides of copper, HSE06's gap was always wider than the measured one, by 1.4 eV on average.", "The remaining notes are on the crystal's structure and ground state.", "Er is calculated as trivalent, with its 4f electrons held in the core, so their moment and levels are left out. Its PAW file is pslibrary's, regenerated with an added f projector that was set by agreement with VASP.", "r²SCAN can choose the wrong magnetic order, or give one to a crystal that really has none."], "caution": "The crystal's structure or ground state is in some doubt; see the notes after the results.", "values": {"refractive_index_at_long_wavelengths": 1.92, "electronic_permittivity": 3.69, "refractive_index_at_589_nm": 1.96, "refractive_index_at_589_nm_by_polarisation": {"at 3° from c": 1.87, "along b": 1.97, "nearly perpendicular to the bc plane": 2.05}, "birefringence_at_long_wavelengths": 0.164, "birefringence_at_589_nm": 0.182, "abbe_number": 32, "onset_of_direct_absorption_at_1_per_μm_eV": 3.88, "onset_above_band_gap_eV": 0.02, "onset_of_direct_absorption_at_10_per_μm_eV": 3.93, "direct_absorption_at_589_nm_per_μm": 0, "efficiency_of_an_ideal_solar_cell_0.5_μm_thick_by_direct_absorption_percent": 0.1}, "structure": {"cell": {"a": 5.365, "b": 14.855, "c": 9.09, "beta": 98.82}, "sites": [["Er", "4e", 0.2457, 0.0868, 0.4756], ["Cu", "4e", 0.2318, 0.226, 0.1798], ["Te", "4e", 0.2494, 0.6498, 0.7772], ["Te", "4e", 0.2713, 0.5904, 0.2932], ["Cl", "4e", 0.2266, 0.1038, 0.952], ["O", "4e", 0.0037, 0.1737, 0.6051], ["O", "4e", 0.0246, 0.6786, 0.2185], ["O", "4e", 0.1256, 0.5177, 0.1352], ["O", "4e", 0.3787, 0.5432, 0.8729], ["O", "4e", 0.4683, 0.1406, 0.2984], ["O", "4e", 0.4881, 0.2117, 0.5978]], "relaxed_in": "r²SCAN", "starting_structure": "a measured one from the Crystallography Open Database"}, "ground_state": {"method": "r²SCAN", "program": "our DFT code", "energy_above_hull_meV_per_atom": 0, "magnetic_order_without_4f_moments": "antiferromagnetic"}, "notes_on_the_results": {"notes": ["Every transition is moved up by 1.95 eV, which makes the least direct gap 3.88 eV, as in HSE06. The band gap in HSE06 is 3.86 eV, and without phonons nothing is absorbed between the two.", "The transition across r²SCAN's least direct gap is forbidden or nearly so: its Kane energy 2|p|²/m is under 0.01 eV. The first transition at that point whose mean Kane energy is 1 eV or more lies 2.22 eV higher. But absorption is strong just above that gap, so the transition across the least direct gap doesn't describe the edge.", "The polarisations' onsets lie close together: their spread, from where one reaches 1 per μm to where all do, is 0.03 eV.", "Up to 11 eV, the mean ε₂, smoothed by 0.1 eV, has a peak of 3.9 at 7.1 eV.", "The shift exceeds the gap that it corrects, so the strength of the absorption near the edge is uncertain. Where that absorption is strong, the index is uncertain too, even at long wavelengths. In a magnet one shift for all transitions is crude, and those within an ion's own shell, which colour many such crystals, are missing. Local fields, which are strong in a molecule or a molecular ion, would lower the index most along its bonds, and can halve the birefringence. If p, d or f levels of Te form a band edge, spin–orbit coupling mixes them, which can brighten a weak or forbidden transition, though not one that parity forbids. The 4f electrons of Er are held in the core, so every transition from or to them is missing, and the real crystal can absorb light below these onsets.", "The remaining notes are on the crystal's structure and ground state.", "Without a U, the gap in r²SCAN of a compound with moments on an open d shell can be several times too narrow."]}, "run_times": {"this_property": ["Our DFT code, HSE06 single point with band energies (88 atoms, 4 k-points, bands at 3 k-points, spin-polarised): 41 min on 32 vCPUs (Intel Xeon).", "Our DFT code, r²SCAN single point with independent-particle optics (88 atoms, 32 k-points, 749 bands, k·p interpolation between the k-points, spin-polarised): 14 min on 16 vCPUs (AMD EPYC).", "Our DFT code, r²SCAN single point with independent-particle optics (88 atoms, 32 k-points, 1 k-point for the optics, 169 empty bands, spin-polarised): 6.8 min on 16 vCPUs (AMD EPYC).", "Together these used 28 vCPU-hours."]}}